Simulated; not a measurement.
{"material": "amorphous SiO₂/largely crystalline HfO₂ with an oxide layer of 50% La and 50% W, at 10.9×10¹⁴ cations/cm²", "family": "thinner and thicker dipole layers between amorphous silica and largely crystalline hafnia", "design": {"dopant": "W", "codopant": "La", "share": 50, "cations": 12}, "added_cations_1e14_per_cm2": {"La": 5.44, "W": 5.44}, "method": "Learned potentials made this structure. NEP89 quenched the two films, and PET-MAD relaxed them, and then, with every mass set to 25 u, melted the middle of the stack at 5000 K, held it at 3200 K for 4.5 ps, cooled it to 1400 K in 9 ps and then to 100 K, and relaxed it. r²SCAN at 500 eV (PAW, Γ point, dipole correction) then relaxed it for up to 12 steps, towards 0.12 eV/Å. Atoms tagged 0 stayed where the potentials put them, and those tagged 2 moved as one body. The undoped stacks' and crystalline oxides' values were calculated beforehand in the DFT code, with the same PAW files. A threshold shift is the vacuum step of a blank, which is the same stack with a layer of HfO₂, less this stack's. The blank's layer has as many cations as this one. What HSE06 adds to the blank is taken from a blank with eight. No cell was tested for whether bonds still join the silica to the hafnia.", "check_against_measurements": "At this dose the method failed its check. With La, Al and Y, mean shifts from the blank were 0.37 V off, where predicting no shift gives 0.29, though the three came out in the measured order. From the stack with no layer, which wasn't the check's zero, they were 0.20 V off. The measured values were interpolated or scaled from other doses, and the other elements and quantities are unchecked at this one. Measured with La alone, in other stacks: −55 mV for each 10¹⁴/cm² (Suarez-Segovia et al., IEEE Electron Device Letters), and −0.35 V from a cap of unknown dose (Sato et al., VLSI Symposium 2008). No measured shift was compared for W.", "limits": "There is no silicon channel, gate metal or fixed charge, and the layer was put at the interface by hand. The potentials have no explicit long-range electrostatics. PET-MAD's energies favour large dipoles more than r²SCAN's do, so it probably exaggerates differences between layers. The slab's free faces can set its gap. The melt's height is fixed by an assumed volume for each oxide, which the added thickness mostly repeats.", "note": "This is one small glass. Its step scatters from glass to glass by 0.6 to 1.2 V, depending on the layer, so only the mean of many is a prediction. A state's shares are as the DFT code divides it among the atoms, and another division would give other shares.", "zero_of_the_shifts": "The blank only adds HfO₂ to HfO₂, which should shift nothing, yet its vacuum step lies 0.41 ± 0.05 V from that of the stack with no layer, for an unknown cause. So the zero of these shifts is unsure by about that much, and those from the blank were mostly more negative than the measured ones.", "threshold_shift_of_all_cells_V": {"mean": -0.725, "standard_error": 0.071, "cells": 125, "mean_from_the_stack_with_no_layer": -0.318}, "r2SCAN": {"vacuum_step_hafnia_less_silica_eV": -1.069, "slab_gap_eV": 2.825, "highest_filled_state_shares": {"O": 0.95, "Si": 0.0, "Hf": 0.03, "La": 0.01, "W": 0.0}, "lowest_empty_state_shares": {"O": 0.38, "Si": 0.03, "Hf": 0.0, "La": 0.01, "W": 0.58}, "threshold_shift_V": 0.325, "largest_force_left_eV_per_angstrom": 0.087, "dopants": {"La": {"effective_coordination_number": 5.87, "oxygen_bond_angstrom": 2.449, "share_of_its_oxygens_on_Si": 0.35, "share_of_its_oxygens_on_Hf": 0.38}, "W": {"effective_coordination_number": 4.38, "oxygen_bond_angstrom": 1.825, "share_of_its_oxygens_on_Si": 0.14, "share_of_its_oxygens_on_Hf": 0.39}}, "Si_O_Si_bridges": 42, "oxygens_on_one_Si": 12, "O_O_bonds": 0}, "structure_from_the_learned_potentials": {"cell_angstrom": [10.5, 10.5, 32.0], "elements": "O O O Si O Si O Si O O O Si Si O Si O Si O O Si O O O Si Si O O O Si Si O Si O Si O Si O Si O Si O O Si O Si O O O O Si O O O O O O O O O O Si O Si O Si O O O O O Si O Hf Hf O Hf O O O O O O Hf O Hf Hf O Hf O Hf O O O O O Hf Hf Hf O O Hf O Hf O O O O Hf Hf O O O Hf O O O Hf O O Hf O O O Hf O O O O O O Hf O Hf O O O Hf O O Hf O O Hf O O La W La O O La W O O O La La O O O O W La O O O O W O W O O O O O O O O O O W O O", "tags": "111010011010001111101001000000111001010101100100101101010011110010001110222112122122121111221112111212121121212122121122212221212111212212121221111111111111111111111111111111111111111", "positions_angstrom": [[2.226, 5.682, 9.912], [8.276, 0.3, 13.678], [4.565, 0.213, 9.977], [3.048, 6.274, 8.61], [6.019, 6.112, 10.258], [3.704, 4.766, 6.144], [3.866, 1.414, 7.655], [0.92, 7.404, 14.294], [6.316, 4.765, 14.754], [5.513, 8.206, 5.53], [8.253, 5.803, 12.193], [8.765, 9.824, 6.462], [5.03, 0.634, 8.472], [2.208, 0.648, 5.706], [0.963, 9.712, 9.375], [4.952, 3.116, 10.536], [5.682, 7.34, 9.178], [7.15, 8.434, 14.123], [6.057, 10.145, 12.239], [8.962, 6.721, 6.654], [7.958, 5.564, 17.023], [8.94, 5.704, 7.933], [10.147, 10.12, 5.618], [6.673, 4.556, 17.307], [7.987, 1.631, 8.449], [7.657, 6.452, 5.683], [0.04, 3.918, 9.091], [5.44, 9.821, 7.58], [5.764, 9.775, 5.973], [8.961, 4.293, 8.73], [3.939, 8.734, 11.717], [5.141, 9.59, 11.026], [8.557, 1.571, 9.94], [3.611, 1.467, 6.054], [2.461, 5.691, 5.542], [2.322, 8.595, 11.804], [8.666, 0.412, 7.652], [9.883, 6.055, 12.337], [1.766, 6.825, 7.788], [9.172, 8.332, 10.717], [6.324, 6.992, 7.727], [8.081, 4.468, 10.071], [1.54, 0.854, 11.825], [6.371, 1.542, 8.522], [6.106, 6.777, 6.122], [8.319, 9.196, 11.731], [8.414, 3.063, 7.8], [5.112, 5.533, 5.718], [9.934, 9.243, 9.652], [1.471, 6.856, 6.179], [6.044, 8.655, 10.04], [8.282, 7.184, 9.99], [4.819, 0.511, 5.378], [10.409, 6.135, 13.86], [8.879, 8.308, 7.059], [3.86, 4.401, 12.785], [3.632, 4.993, 7.765], [3.628, 3.132, 5.732], [8.643, 10.0, 17.061], [0.169, 4.886, 11.507], [7.409, 9.587, 13.039], [2.821, 3.83, 15.291], [1.202, 9.896, 6.124], [1.726, 8.403, 5.645], [7.578, 5.89, 10.684], [1.096, 9.805, 7.729], [4.09, 7.516, 8.808], [7.354, 10.024, 5.646], [4.33, 8.082, 15.665], [2.077, 3.324, 10.607], [1.081, 4.542, 10.197], [10.402, 6.494, 5.912], [4.162, 9.458, 26.188], [9.418, 9.453, 26.2], [5.308, 0.704, 26.622], [3.5, 9.527, 22.513], [4.185, 4.763, 22.143], [0.382, 2.452, 24.804], [9.482, 7.949, 22.737], [5.634, 5.956, 24.803], [5.304, 4.207, 26.617], [6.747, 2.994, 12.79], [4.158, 5.954, 26.188], [8.164, 2.453, 24.617], [8.536, 5.728, 19.13], [1.5, 0.704, 25.086], [0.015, 2.135, 21.517], [6.062, 1.176, 20.975], [1.28, 8.492, 17.623], [5.81, 6.14, 22.101], [0.385, 9.454, 24.805], [8.16, 5.956, 24.616], [1.786, 0.146, 22.658], [9.898, 4.214, 19.864], [2.168, 3.378, 20.68], [1.494, 7.703, 25.082], [8.759, 2.056, 22.633], [3.448, 2.804, 22.242], [6.9, 7.619, 23.01], [2.868, 0.709, 26.561], [7.942, 9.587, 18.98], [0.062, 7.699, 26.615], [8.928, 5.949, 22.68], [5.304, 7.705, 26.619], [6.917, 4.667, 22.984], [4.358, 0.89, 22.435], [8.123, 0.705, 26.579], [4.813, 8.362, 19.305], [4.159, 2.454, 26.19], [1.699, 7.954, 22.914], [2.907, 5.951, 24.599], [9.085, 9.622, 20.685], [1.496, 4.202, 25.083], [2.913, 9.465, 24.6], [3.786, 9.808, 17.701], [5.64, 9.457, 24.808], [0.293, 9.362, 22.074], [6.988, 0.642, 22.926], [2.865, 4.206, 26.556], [9.416, 2.45, 26.2], [0.379, 5.952, 24.8], [8.415, 7.649, 18.622], [8.119, 7.705, 26.573], [6.75, 4.205, 25.099], [0.061, 4.201, 26.618], [9.577, 3.987, 22.744], [2.912, 2.452, 24.599], [6.704, 0.838, 19.064], [2.865, 7.706, 26.551], [7.896, 6.12, 21.003], [7.873, 9.336, 22.371], [0.377, 5.78, 21.786], [9.414, 5.951, 26.199], [4.714, 2.656, 20.651], [8.118, 4.204, 26.573], [8.168, 9.462, 24.618], [2.527, 6.122, 22.403], [0.066, 0.702, 26.62], [2.511, 6.282, 20.345], [6.754, 0.706, 25.103], [4.188, 7.422, 22.582], [5.638, 2.455, 24.809], [6.749, 7.706, 25.1], [1.823, 4.115, 22.964], [6.815, 3.055, 16.723], [4.206, 4.641, 19.301], [3.623, 3.135, 11.593], [10.114, 0.42, 15.256], [0.93, 1.996, 16.575], [0.439, 1.657, 12.643], [4.184, 5.788, 14.962], [1.505, 7.351, 19.098], [5.152, 5.158, 17.106], [3.782, 2.254, 17.518], [1.96, 7.481, 12.95], [8.735, 2.116, 12.019], [8.192, 7.806, 16.075], [3.672, 9.358, 20.554], [6.843, 4.537, 18.951], [2.105, 4.381, 17.951], [9.513, 0.204, 22.875], [2.886, 8.762, 16.513], [5.668, 0.795, 17.042], [0.168, 6.29, 18.713], [3.322, 7.308, 18.236], [7.601, 2.345, 21.133], [1.976, 7.046, 15.476], [2.349, 3.057, 16.811], [2.155, 9.965, 15.476], [0.45, 3.864, 21.265], [5.344, 6.619, 20.165], [5.758, 1.643, 14.882], [6.466, 9.458, 20.8], [1.862, 8.598, 10.212], [3.091, 1.445, 12.149], [1.271, 0.612, 10.202], [8.645, 2.691, 14.669], [10.344, 8.529, 14.782], [6.226, 8.914, 18.001], [1.604, 9.878, 12.479], [6.876, 3.032, 14.584], [10.22, 7.458, 11.604], [0.962, 8.543, 20.288]]}, "structure_after_r2SCAN": {"cell_angstrom": [10.5, 10.5, 32.0], "elements": "O O O Si O Si O Si O O O Si Si O Si O Si O O Si O O O Si Si O O O Si Si O Si O Si O Si O Si O Si O O Si O Si O O O O Si O O O O O O O O O O Si O Si O Si O O O O O Si O Hf Hf O Hf O O O O O O Hf O Hf Hf O Hf O Hf O O O O O Hf Hf Hf O O Hf O Hf O O O O Hf Hf O O O Hf O O O Hf O O Hf O O O Hf O O O O O O Hf O Hf O O O Hf O O Hf O O Hf O O La W La O O La W O O O La La O O O O W La O O O O W O W O O O O O O O O O O W O O", "tags": "111010011010001111101001000000111001010101100100101101010011110010001110222112122122121111221112111212121121212122121122212221212111212212121221111111111111111111111111111111111111111", "positions_angstrom": [[2.211, 5.7, 9.907], [8.338, 0.636, 13.328], [4.493, 0.206, 9.933], [3.048, 6.274, 8.61], [6.028, 6.162, 10.268], [3.704, 4.766, 6.144], [3.866, 1.414, 7.655], [0.887, 7.582, 14.127], [6.093, 5.126, 14.21], [5.513, 8.206, 5.53], [8.279, 5.864, 12.163], [8.765, 9.824, 6.462], [5.03, 0.634, 8.472], [2.208, 0.648, 5.706], [0.981, 9.771, 9.366], [4.818, 3.235, 10.084], [5.683, 7.364, 9.167], [7.089, 8.904, 14.108], [6.075, 10.338, 12.07], [8.962, 6.721, 6.654], [7.767, 5.887, 16.638], [8.94, 5.704, 7.933], [10.147, 10.12, 5.618], [6.446, 4.925, 16.9], [7.987, 1.631, 8.449], [7.657, 6.452, 5.683], [0.04, 3.918, 9.091], [5.44, 9.821, 7.58], [5.764, 9.775, 5.973], [8.961, 4.293, 8.73], [4.029, 8.703, 11.672], [5.168, 9.632, 10.958], [8.571, 1.597, 9.932], [3.611, 1.467, 6.054], [2.461, 5.691, 5.542], [2.402, 8.654, 11.715], [8.666, 0.412, 7.652], [9.908, 6.106, 12.287], [1.766, 6.825, 7.788], [9.182, 8.36, 10.679], [6.324, 6.992, 7.727], [8.087, 4.505, 10.065], [1.637, 0.939, 11.775], [6.371, 1.542, 8.522], [6.106, 6.777, 6.122], [8.287, 9.113, 11.732], [8.414, 3.063, 7.8], [5.112, 5.533, 5.718], [9.953, 9.312, 9.662], [1.471, 6.856, 6.179], [6.074, 8.703, 9.973], [8.305, 7.208, 9.934], [4.819, 0.511, 5.378], [10.432, 6.247, 13.802], [8.879, 8.308, 7.059], [3.926, 4.65, 12.365], [3.632, 4.993, 7.765], [3.628, 3.132, 5.732], [8.584, 10.352, 16.722], [0.157, 4.88, 11.499], [7.432, 9.878, 12.888], [2.625, 4.313, 14.786], [1.202, 9.896, 6.124], [1.726, 8.403, 5.645], [7.587, 5.944, 10.662], [1.096, 9.805, 7.729], [4.09, 7.516, 8.808], [7.354, 10.024, 5.646], [4.183, 8.517, 15.294], [2.058, 3.32, 10.589], [1.09, 4.549, 10.187], [10.402, 6.494, 5.912], [3.878, 9.902, 25.743], [9.135, 9.897, 25.755], [5.025, 1.149, 26.177], [3.229, 9.983, 22.074], [3.915, 5.204, 21.699], [0.099, 2.897, 24.358], [9.183, 8.397, 22.322], [5.351, 6.4, 24.358], [5.021, 4.651, 26.172], [6.607, 3.224, 12.322], [3.874, 6.398, 25.742], [7.881, 2.897, 24.172], [8.283, 6.094, 18.741], [1.216, 1.149, 24.64], [-0.273, 2.573, 21.062], [5.809, 1.651, 20.513], [1.057, 8.995, 17.265], [5.541, 6.559, 21.683], [0.102, 9.898, 24.36], [7.876, 6.4, 24.171], [1.499, 0.587, 22.239], [9.665, 4.63, 19.406], [1.898, 3.778, 20.227], [1.211, 8.147, 24.636], [8.483, 2.509, 22.19], [3.182, 3.245, 21.772], [6.615, 8.054, 22.572], [2.585, 1.153, 26.115], [7.744, 10.012, 18.526], [-0.222, 8.143, 26.17], [8.672, 6.391, 22.252], [5.021, 8.149, 26.173], [6.64, 5.08, 22.563], [4.078, 1.34, 21.967], [7.839, 1.149, 26.133], [4.629, 8.868, 18.99], [3.876, 2.898, 25.745], [1.411, 8.389, 22.485], [2.624, 6.395, 24.153], [8.761, 10.073, 20.292], [1.212, 4.647, 24.638], [2.63, 9.909, 24.155], [3.635, 10.221, 17.404], [5.356, 9.902, 24.363], [0.002, 9.803, 21.664], [6.703, 1.108, 22.479], [2.581, 4.65, 26.111], [9.133, 2.894, 25.754], [0.096, 6.396, 24.354], [8.174, 8.027, 18.278], [7.836, 8.149, 26.128], [6.466, 4.649, 24.654], [-0.222, 4.646, 26.172], [9.325, 4.425, 22.323], [2.628, 2.896, 24.154], [6.479, 1.248, 18.635], [2.582, 8.151, 26.105], [7.625, 6.505, 20.593], [7.568, 9.784, 21.95], [0.083, 6.214, 21.33], [9.13, 6.395, 25.754], [4.461, 3.118, 20.197], [7.835, 4.648, 26.128], [7.885, 9.906, 24.172], [2.26, 6.579, 21.948], [-0.218, 1.146, 26.175], [2.228, 6.677, 19.903], [6.47, 1.15, 24.657], [3.909, 7.855, 22.144], [5.355, 2.899, 24.364], [6.466, 8.15, 24.655], [1.551, 4.561, 22.507], [6.578, 3.451, 16.254], [3.953, 5.129, 18.849], [3.728, 3.214, 11.388], [10.168, 0.681, 14.942], [0.752, 2.462, 16.089], [0.508, 1.7, 12.608], [4.053, 6.23, 14.482], [1.229, 7.787, 18.673], [4.962, 5.572, 16.628], [3.604, 2.678, 16.97], [2.005, 7.523, 12.836], [8.865, 2.526, 11.873], [8.288, 8.083, 15.817], [3.268, 9.74, 20.14], [6.563, 4.918, 18.54], [1.926, 4.815, 17.478], [9.219, 0.651, 22.454], [2.776, 9.132, 16.221], [5.468, 1.154, 16.569], [-0.08, 6.718, 18.189], [3.094, 7.768, 17.876], [7.351, 2.807, 20.678], [1.892, 7.361, 15.365], [2.175, 3.521, 16.307], [2.04, 10.347, 15.178], [0.197, 4.295, 20.832], [5.097, 7.064, 19.752], [5.58, 1.982, 14.415], [6.075, 9.891, 20.419], [1.916, 8.652, 10.147], [3.17, 1.552, 12.063], [1.31, 0.674, 10.161], [8.445, 3.185, 14.244], [10.308, 8.744, 14.432], [6.036, 9.34, 17.626], [1.747, 9.951, 12.398], [6.665, 3.406, 14.12], [10.272, 7.466, 11.501], [0.583, 8.891, 19.891]]}, "run_times": ["melt and quench of 2 cells with the learned potential PET-MAD, 64 runs (183 atoms): 2,870 to 6,989 s each on 4 vCPUs (AMD EPYC, Intel Xeon).", "r²SCAN relaxation, 127 runs (183 atoms): 169 to 1,057 s each on 16 vCPUs (AMD EPYC, Intel Xeon).", "HSE06 single point, 3 runs (183 atoms): 567 to 1,254 s each on 16 vCPUs (AMD EPYC, Intel Xeon)."]}